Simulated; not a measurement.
{"material": "amorphous Zr₄₁Hf₃₃La₂₆ oxynitride with 14% N", "family": "amorphous high-κ oxides", "design": {"base": "Zr", "second": "Hf", "second_percent": 33, "third": "La", "third_percent": 26, "fourth": null, "fourth_percent": 0, "nitrogen": 14}, "nominal_atomic_percent": {"Hf": 12.01, "La": 9.46, "N": 8.9, "O": 54.7, "Zr": 14.92}, "method": "One cell of this glass, which learned potentials quenched from the melt and DFT then relaxed. One cell's values scatter about the glass's. Springs kept the hot anions from pairing. So fast a quench leaves more disorder than a real glass has, and the composition may really crystallise or unmix. VASP then calculated the cells in r²SCAN+rVV10 at one k-point, without spin. A cell counts as relaxed if no force is over 0.15 eV/Å. A learned potential proposes how the ions follow a strain or a field, and directions in which it slides are pinned. That can leave one cell's modulus a fifth too high. The moduli are Voigt's averages, an upper bound. Neighbours are counted within 1.32 times the cation's usual distance to its three nearest anions, and their means are over the cations. The mean bond length averages each kind of bond's median. The formation energy is from the elements' crystals and molecules, whose runs had their own cutoff and k-meshes, with no correction. The electrons' responses are plain r²SCAN's. The spectrum is of independent electrons on a finer mesh, with the empty bands raised by HSE06's shift. Tauc's line is fitted where α is 30,000 to 200,000 per cm, and no gap is given where it ends well below the cells' lowest transitions. The index is at 633 nm, from ε∞ in a finite field, with that spectrum's dispersion.", "check_against_measurements": {"summary": "Against measurements on dense films and bulk glasses of oxides and oxynitrides, this method's mean error, and its root-mean-square error in a change, were: density 1% low and 5% (45 cases); Young's modulus 18% low and 21% (29 cases); index 1% high and 3% (34 cases); dielectric constant κ 3% low and 37% (76 cases); Tauc gap 13% low and 23% (31 cases, and 1 with no value). Over amorphous materials of all sorts, they were 1% high and 2% for 50 bond lengths, and 1% high and 13% for 53 coordination numbers. No formation energy or thermal conductivity was compared.", "properties": {"density": {"bar": "met", "least_change_taken_as_resolved": "12%"}, "Young's modulus": {"bar": "missed, with an error in a change of 21% (23% among films), against a bar of 11% and 64% for predicting no change", "least_change_taken_as_resolved": "26%"}, "refractive index": {"bar": "missed, with an error in a change of 4.1% among films, against a bar of 3.5% and 19% for predicting no change", "least_change_taken_as_resolved": "7%"}, "dielectric constant κ": {"bar": "missed, with an error in a change of 37% (45% among films), against a bar of 15% and 90% for predicting no change", "least_change_taken_as_resolved": "57%"}, "Tauc gap": {"bar": "missed, with an error in a change of 23%, against a bar of 9% and 39% for predicting no change", "least_change_taken_as_resolved": "26%"}, "mean bond length": {"bar": "missed, with an error in a change of 2.7% among films, against a bar of 2% and 22% for predicting no change", "least_change_taken_as_resolved": "4%"}, "mean coordination number": {"bar": "missed, with an error in a change of 13% (15% among films), against a bar of 10% and 69% for predicting no change", "least_change_taken_as_resolved": "17%"}}}, "known_limit": "In the comparison with measurements, five of nine films with much La or Zr had a calculated κ of 1.6 to 1.8 times the measured one, though two of LaLuO₃ had a third too little. So a rise in κ that comes from adding either may not be real.", "atoms_in_the_cell": {"Hf": 12, "La": 9, "N": 9, "O": 54, "Zr": 15}, "density_g_per_cm3": 6.987, "youngs_modulus_gpa": 126.828, "mean_coordination": 6.333, "mean_bond_length_angstrom": 2.229, "formation_energy_ev_per_atom": -3.418, "static_dielectric_constant": 23.178, "refractive_index": 2.206, "tauc_gap_ev": 4.077, "bulk_modulus_gpa": 111.319, "shear_modulus_gpa": 48.404, "electronic_dielectric_constant": 4.672, "hse06_gap_between_levels_at_gamma_ev": 4.376, "failures": [], "structure_from_the_learned_potential": {"cubic_cell_side_angstrom": 11.125, "positions_angstrom": {"Hf": [[3.298, 2.232, 3.506], [10.387, 10.157, 7.815], [6.771, 1.409, 4.183], [4.475, 10.093, 4.082], [9.966, 4.016, 6.854], [9.641, 8.301, 2.445], [0.453, 0.114, 10.76], [3.65, 10.688, 9.006], [4.292, 2.404, 7.379], [9.621, 2.561, 9.865], [1.31, 5.17, 8.572], [2.034, 10.614, 6.147]], "La": [[10.465, 3.107, 2.095], [4.498, 7.285, 6.813], [6.722, 8.83, 9.54], [6.429, 4.584, 8.929], [3.028, 3.185, 11.059], [0.494, 7.444, 5.686], [3.271, 6.19, 2.85], [7.717, 9.197, 5.353], [0.717, 7.747, 10.55]], "N": [[8.098, 9.654, 2.804], [2.908, 0.733, 7.424], [11.006, 3.587, 8.611], [10.168, 1.408, 0.424], [7.656, 2.207, 9.318], [2.118, 6.129, 6.969], [3.556, 2.916, 5.382], [0.155, 0.416, 6.435], [2.232, 5.618, 10.242]], "O": [[10.939, 6.592, 8.611], [1.104, 9.238, 7.28], [9.081, 2.274, 6.952], [9.575, 3.528, 4.601], [2.495, 3.463, 7.921], [8.927, 7.213, 3.97], [5.597, 2.622, 0.824], [2.756, 7.7, 0.822], [2.331, 9.657, 10.153], [8.418, 7.087, 9.743], [4.919, 1.08, 3.35], [4.961, 4.399, 7.134], [1.918, 11.083, 1.173], [10.605, 9.949, 1.357], [7.145, 7.764, 7.36], [8.115, 1.532, 2.626], [1.925, 2.883, 2.131], [0.08, 8.924, 3.768], [1.408, 5.562, 4.183], [5.15, 6.586, 9.057], [8.391, 4.913, 2.24], [3.992, 5.77, 4.993], [8.522, 4.863, 8.033], [9.723, 8.527, 6.744], [5.539, 0.716, 8.351], [10.695, 9.651, 9.737], [0.585, 3.109, 6.031], [4.38, 3.957, 3.085], [8.365, 0.549, 5.248], [1.828, 1.404, 9.889], [4.329, 5.056, 0.754], [2.427, 0.346, 4.248], [4.499, 0.009, 10.763], [7.352, 10.953, 11.114], [5.149, 9.919, 2.151], [6.198, 2.295, 6.112], [9.81, 5.851, 6.002], [5.259, 8.241, 0.277], [6.953, 5.06, 0.046], [9.818, 4.139, 0.022], [3.358, 9.167, 5.577], [8.03, 7.634, 1.187], [8.28, 10.482, 7.84], [10.499, 6.897, 1.138], [5.791, 6.306, 2.533], [2.782, 9.294, 2.867], [10.913, 0.994, 3.365], [6.91, 5.558, 5.473], [5.692, 8.429, 4.212], [5.977, 10.849, 5.232], [10.62, 0.904, 8.949], [4.719, 2.852, 9.413], [4.647, 9.158, 8.377], [6.789, 3.502, 3.759]], "Zr": [[6.157, 4.369, 1.818], [10.138, 1.513, 5.152], [3.519, 9.633, 0.928], [7.428, 1.138, 7.476], [2.24, 4.542, 5.705], [5.365, 4.248, 5.094], [6.39, 8.267, 2.197], [8.427, 5.267, 4.283], [4.022, 6.585, 10.691], [8.94, 6.856, 7.801], [1.032, 10.49, 2.893], [8.778, 5.901, 0.341], [6.081, 1.39, 10.46], [8.688, 0.041, 1.467], [1.038, 1.927, 7.898]]}}, "structure_relaxed_by_dft": {"cubic_cell_side_angstrom": 11.097, "positions_angstrom": {"Hf": [[3.275, 2.212, 3.467], [10.363, 10.138, 7.818], [6.763, 1.435, 4.147], [4.496, 10.069, 4.097], [9.919, 4.008, 6.861], [9.659, 8.283, 2.449], [0.501, 0.08, 10.738], [3.558, 10.69, 9.009], [4.272, 2.389, 7.329], [9.591, 2.531, 9.816], [1.314, 5.144, 8.564], [2.024, 10.562, 6.11]], "La": [[10.45, 3.149, 2.071], [4.552, 7.26, 6.754], [6.647, 8.853, 9.498], [6.391, 4.536, 8.901], [3.016, 3.17, 11.014], [0.481, 7.425, 5.685], [3.179, 6.09, 2.787], [7.746, 9.214, 5.343], [0.703, 7.725, 10.532]], "N": [[8.124, 9.654, 2.81], [2.909, 0.73, 7.349], [11.0, 3.567, 8.597], [10.177, 1.408, 0.422], [7.614, 2.191, 9.278], [2.081, 6.106, 6.934], [3.538, 2.902, 5.337], [0.159, 0.405, 6.417], [2.239, 5.573, 10.245]], "O": [[10.897, 6.551, 8.608], [1.103, 9.227, 7.308], [9.083, 2.245, 6.989], [9.515, 3.533, 4.617], [2.497, 3.448, 7.894], [8.905, 7.214, 3.972], [5.593, 2.601, 0.812], [2.751, 7.67, 0.81], [2.243, 9.668, 10.2], [8.38, 7.126, 9.724], [4.913, 1.075, 3.347], [4.906, 4.406, 7.099], [1.97, 0.046, 1.208], [10.656, 9.899, 1.348], [7.105, 7.788, 7.33], [8.075, 1.552, 2.572], [1.909, 2.981, 2.115], [0.095, 8.924, 3.797], [1.348, 5.524, 4.153], [5.168, 6.57, 9.027], [8.396, 4.9, 2.228], [3.933, 5.76, 4.94], [8.506, 4.849, 8.06], [9.7, 8.506, 6.745], [5.512, 0.672, 8.332], [10.643, 9.618, 9.733], [0.557, 3.087, 6.011], [4.38, 3.92, 3.053], [8.338, 0.604, 5.229], [1.926, 1.302, 9.808], [4.34, 5.03, 0.73], [2.43, 0.358, 4.246], [4.508, 11.046, 10.739], [7.348, 10.905, 11.08], [5.162, 9.889, 2.172], [6.174, 2.321, 6.096], [9.761, 5.841, 6.003], [5.254, 8.197, 0.309], [6.934, 5.066, 0.026], [9.764, 4.12, 11.085], [3.351, 9.112, 5.554], [8.036, 7.616, 1.215], [8.262, 10.458, 7.809], [10.496, 6.86, 1.153], [5.788, 6.269, 2.557], [2.784, 9.283, 2.863], [10.891, 1.019, 3.343], [6.857, 5.573, 5.477], [5.722, 8.42, 4.247], [5.976, 10.857, 5.253], [10.642, 0.889, 8.95], [4.701, 2.819, 9.375], [4.509, 9.101, 8.414], [6.787, 3.513, 3.755]], "Zr": [[6.153, 4.351, 1.794], [10.136, 1.537, 5.138], [3.524, 9.602, 0.948], [7.384, 1.122, 7.419], [2.211, 4.528, 5.676], [5.33, 4.253, 5.057], [6.392, 8.23, 2.226], [8.38, 5.272, 4.278], [4.034, 6.567, 10.649], [8.894, 6.857, 7.792], [1.038, 10.484, 2.883], [8.753, 5.905, 0.325], [6.063, 1.355, 10.43], [8.693, 0.053, 1.449], [1.049, 1.908, 7.864]]}}, "run_times": ["melt and quench on the learned potential PET-MAD-S 1.6 (with VASP's single points, to correct its pressure), 6 runs (96 to 99 atoms): 6,823 to 12,526 s each on 4 vCPUs (AMD EPYC).", "r²SCAN+rVV10 relaxation in VASP, 6 runs (96 to 99 atoms): 544 to 7,001 s each on 16 vCPUs (AMD EPYC, Intel Xeon).", "r²SCAN response to a field in VASP, 4 runs (96 to 99 atoms): 2,256 to 4,240 s each on 16 vCPUs (AMD EPYC).", "r²SCAN+rVV10 force constants in VASP, 4 runs (96 to 99 atoms): 776 to 1,279 s each on 16 vCPUs (AMD EPYC, Intel Xeon).", "r²SCAN+rVV10 elastic constants in VASP, 6 runs (96 to 99 atoms): 1,203 to 4,761 s each on 16 vCPUs (AMD EPYC).", "HSE06 levels in VASP, 4 runs (96 to 99 atoms): 362 to 637 s each on 16 vCPUs (AMD EPYC).", "r²SCAN optical spectrum in VASP, 4 runs (96 to 99 atoms): 834 to 1,694 s each on 16 vCPUs (AMD EPYC)."]}